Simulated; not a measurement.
{"formula": "SrPt2Sn2", "space_group": "P2_1/m", "property": "electric field gradients and quadrupole couplings", "method": {"name": "r²SCAN", "program": "dft", "known_error": "These runs use's own PAW data, which differ from the ground state's."}, "notes": ["The gradients are for atoms at rest. Vzz is the tensor's principal value of largest size. A coupling is the size of eQVzz/h, for the isotope's tabulated quadrupole moment Q (Stone, IAEA, INDC(NDS)-0833, 2021). A site's number counts its element's sites in the structure's order.", "Spin–orbit coupling is left out, which can move the gradients at and beside Pt and Sn. In our tests it moved some heavy elements' by next to nothing, and Bi's in Bi₂Se₃ by over half."], "caution": "Some of these results are doubtful; see the notes after them.", "structure": {"cell": {"a": 4.792, "b": 4.656, "c": 10.421, "beta": 92.88}, "sites": [["Sr", "2e", 0.2358, 0.25, 0.2462], ["Pt", "2e", 0.2694, 0.25, 0.6279], ["Pt", "2e", 0.8189, 0.25, 0.0032], ["Sn", "2e", 0.3048, 0.25, 0.8844], ["Sn", "2e", 0.7553, 0.25, 0.5031]], "relaxed_in": "r²SCAN", "starting_structure": "a calculated one from the Open Quantum Materials Database"}, "values": {"sites": {"Sr": {"Vzz_1e21_V_per_m2": 2.71, "asymmetry": 0.81, "isotope": "87Sr", "quadrupole_coupling_size_MHz": 20.0, "highest_NQR_line_MHz": 3.15}, "Pt1": {"Vzz_1e21_V_per_m2": -3.64, "asymmetry": 0.92, "Vzz_axis": "towards a neighbouring Sn"}, "Pt2": {"Vzz_1e21_V_per_m2": 20.6, "asymmetry": 0.52, "Vzz_axis": "at 66° to its shortest bond (to Sn)"}, "Sn1": {"Vzz_1e21_V_per_m2": 4.88, "asymmetry": 0.73}, "Sn2": {"Vzz_1e21_V_per_m2": -10.6, "asymmetry": 0.2}}}, "ground_state": {"method": "r²SCAN", "program": "dft", "energy_above_hull_meV_per_atom": 0, "magnetic_order": "none"}, "notes_on_the_results": {"notes": ["By Löwdin's projections in the DFT code, Pt1's d orbitals hold 9.08 electrons, and dxy + dx²−y² − (dxz + dyz)/2 − dz² is −0.06, with z along the axis of Vzz; Pt2's d orbitals hold 9.13 electrons, and dxy + dx²−y² − (dxz + dyz)/2 − dz² is −0.09, with z along the axis of Vzz. These counts move charge from anions to cations, so they compare only between sites with like neighbours, and to about 0.03 electron. A positive imbalance makes Vzz more positive, but uneven p orbitals, which aren't counted, often outweigh it.", "The gradient at Pt1 and Pt2 is what is left of large parts that cancel.", "At Sr, Sn1 and Sn2, a coarser mesh of k-points may change the gradient by up to a quarter, or by 0.04 × 10²¹ V/m² where it is small.", "We haven't compared a gradient at Pt1 and Pt2 with measurement, so the known error doesn't cover it.", "Where the asymmetry is near 1, Vzz's sign and axis say little."]}, "run_times": {"this_property": ["r²SCAN single point with electric field gradients (10 atoms, 1,716 k-points): 84 s on 16 vCPUs (Intel Xeon).", "r²SCAN single point with electric field gradients on a coarser k-mesh as a check (10 atoms, 858 k-points): 4.3 min on 4 vCPUs (Intel Xeon).", "r²SCAN single point (10 atoms, 384 k-points): 18 s on 16 vCPUs (AMD EPYC).", "Together these used 45 vCPU-minutes."]}}